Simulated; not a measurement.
{"formula": "Li2Ba3TaO6", "space_group": "P-3m1", "property": "plasma frequency and Fermi velocity", "method": {"name": "r²SCAN", "program": "The DFT code and BoltzTraP2 26.3.1", "known_error": "In our tests on 28 metals, its plasma frequencies missed the measured ones by 13% in the median and were mostly too high, most of all in the magnets Fe and FeSn, at 1.7 and 2.6 times the measured."}, "notes": ["BoltzTraP2 interpolated the bands from 880 irreducible k-points. The sums over the Fermi surface are at 300 K, without spin–orbit coupling. The plasma frequency is Drude's, unscreened. All electrons are taken to have one mean free path λ, which isn't calculated. Correlations that make electrons heavier are left out.", "These are the figures of the magnetic order that is given, and can change much with that order.", "The remaining notes are on the crystal's structure and ground state.", "Without a U, r²SCAN can turn an insulating oxide or halide with moments into a metal.", "r²SCAN can give a metal moments that are too large, or that the real one lacks, and can choose the wrong order."], "caution": "The crystal's structure or ground state is in some doubt; see the notes after the results.", "structure": {"cell": {"a": 5.842, "c": 6.963}, "sites": [["Li", "2d", "1/3", "2/3", 0.2338], ["Ba", "1a", 0, 0, 0], ["Ba", "2d", "1/3", "2/3", 0.6429], ["Ta", "1b", 0, 0, 0.5], ["O", "6i", 0.1598, 0.8402, 0.3304]], "relaxed_in": "r²SCAN", "starting_structure": "a calculated one from the Alexandria database"}, "values": {"plasma_frequency_eV": 1.27, "rms_fermi_velocity_1e5_m_per_s": 2.92, "resistivity_times_mean_free_path_1e-16_ohm_m2": 93.7, "lowest_plasma_frequency_eV": 0.61, "highest_plasma_frequency_eV": 1.49, "resistivity_times_mean_free_path_along_best_axis_1e-16_ohm_m2": 69.4, "resistivity_times_mean_free_path_along_worst_axis_1e-16_ohm_m2": 313, "spin_polarisation_of_current_percent": 39}, "ground_state": {"method": "r²SCAN", "program": "dft", "energy_above_hull_meV_per_atom": 22, "magnetic_order": "ferromagnetic", "kind_of_order_is_decided_in_this_method": false}, "notes_on_the_results": {"notes": ["The plasma frequency is 1.49 eV in the ab plane and 0.61 along c, with a root mean square of 1.27.", "The resistivity times λ is 69.4 × 10⁻¹⁶ Ω m² in the ab plane and 313 along c, with a harmonic mean of 93.7.", "The mean plasma frequency is 1.06 eV for the majority spin and 0.70 eV for the minority spin, which add in squares. In these sums the two spins have 0.08 and 0.04 states per eV and atom, with root-mean-square velocities of 2.95 and 2.85 × 10⁵ m/s. With one relaxation time, the current's spin polarisation is 39%, in favour of the majority spin.", "The remaining notes are on the crystal's structure and ground state.", "The magnetic order is undecided, since no order with opposed spins was tried.", "The ground state's Fermi level lies about 1.4 eV above a gap of about 1.3 eV, with 1 electron between them for every 12 atoms."]}, "run_times": {"this_property": ["r²SCAN single point with band energies, 7 runs (12 atoms, 525 k-points, spin-polarised): from 21 s (bands at 55 k-points) to 48 s (bands at 880 k-points) on 16 vCPUs (Intel Xeon), summing to 4.1 min.", "BoltzTraP2, band interpolation and Boltzmann transport, 4 runs (12 atoms, 3 bands): from 2 s (55 irreducible k-points) to 6 s (880 irreducible k-points) on 4 vCPUs (AMD EPYC), summing to 12 s.", "Together these used 66 vCPU-minutes."]}}